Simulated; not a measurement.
{"formula": "Rb2CuAuH6", "space_group": "I4/mmm", "property": "Bader charges", "method": {"name": "r²SCAN, with Bader's analysis of the density", "program": "our DFT code", "known_error": "In our tests on over 100 crystals, our DFT code's and VASP's mean charges of an element differed by 0.01 e in the median, and by about 0.3 e at most, in perchlorates, where our DFT code's match a calculation with all the electrons."}, "notes": ["Sites are numbered by element in the order of the structure's list, and are given only where an element's atoms differ by 0.05 e or more.", "A Bader charge is not an oxidation state: in a salt it's usually smaller, and in an alloy it also counts how the atoms share the space.", "Our own script averages the atoms' charges, and gives any maximum of the density on a bond between two like atoms of a non-metal or metalloid to those atoms.", "The values leave out spin–orbit coupling.", "The remaining notes are on the crystal's structure and ground state.", "The gap in r²SCAN is typically 20 to 30% too narrow, by our tests."], "values": {"mean_charges_e": {"Rb": 0.82, "Cu": 0.23, "Au": 0.0, "H": -0.31}, "charges_of_unlike_sites_e": {"H1": -0.47, "H2": -0.23}, "mean_basin_volumes_Å3": {"Rb": 26.2, "Cu": 19.1, "Au": 26.0, "H": 8.9}}, "structure": {"cell": {"a": 5.747, "c": 9.126}, "sites": [["Rb", "4d", 0, 0.5, 0.25], ["Cu", "2a", 0, 0, 0], ["Au", "2b", 0, 0, 0.5], ["H", "4e", 0, 0, 0.1691], ["H", "8h", 0.2959, 0.2959, 0]], "relaxed_in": "r²SCAN", "starting_structure": "a calculated one, made by putting other elements into a structure from the Materials Project or the Crystallography Open Database and relaxing it with the learned potential PET-OMat"}, "ground_state": {"method": "r²SCAN", "program": "our DFT code", "energy_above_hull_meV_per_atom": 46, "magnetic_order": "none"}, "run_times": {"this_property": ["Our DFT code, r²SCAN single point with Bader charges (10 atoms, 245 k-points): 14 s on 4 vCPUs (Intel Xeon)."]}}